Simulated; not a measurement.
{"material": "amorphous Hf₅₁La₄₉ oxide", "nominal_atomic_percent": {"Hf": 18.51, "La": 17.79, "O": 63.7}, "how_its_cells_were_made": "The learned potential PET-MAD-S 1.6 cooled 6 melts of about 101 atoms (starting temperature 4400 to 4500 K) at 97 to 99 K/ps, with its pressure corrected to DFT's, to 45% of their starting temperature, and then to 300 K in a few ps. VASP, in r²SCAN+rVV10 without spin, then relaxed each glass's atoms and volume at 0 K. Springs kept the hot anions from pairing. So fast a quench leaves more disorder than a real glass has, and the composition may really crystallise or unmix.", "cell": "Number 2 of 6. One cell's values scatter about the glass's.", "atoms_in_the_cell": {"Hf": 18, "La": 18, "O": 63}, "structure": {"method": "A learned potential's quench, last relaxed in r²SCAN+rVV10 by our DFT code.", "cubic_cell_side_angstrom": 11.236, "positions_angstrom": {"Hf": [[0.33, 8.68, 2.03], [0.17, 2.49, 10.71], [7.79, 2.75, 10.59], [6.46, 5.43, 10.5], [0.92, 0.59, 1.91], [7.68, 9.73, 4.74], [3.13, 5.67, 5.78], [3.06, 2.17, 4.23], [9.19, 4.4, 7.87], [2.97, 9.33, 7.53], [3.76, 6.77, 9.02], [0.19, 3.07, 5.18], [3.8, 6.69, 0.97], [0.36, 10.03, 9.47], [8.0, 1.8, 5.18], [5.12, 0.4, 5.74], [1.28, 4.88, 8.27], [8.32, 8.83, 9.73]], "La": [[10.19, 6.17, 11.0], [11.15, 10.68, 5.19], [5.48, 3.55, 7.53], [9.23, 3.51, 2.31], [9.06, 10.85, 1.03], [3.17, 9.95, 0.33], [3.66, 3.12, 11.19], [5.79, 4.83, 3.37], [6.22, 7.55, 6.84], [5.88, 1.09, 2.25], [2.29, 1.49, 7.99], [7.14, 7.92, 1.74], [5.5, 11.17, 9.31], [3.55, 8.93, 4.01], [9.28, 0.76, 8.13], [9.31, 6.58, 4.45], [1.35, 5.41, 2.79], [10.82, 7.71, 7.25]], "O": [[4.57, 8.43, 1.94], [9.79, 8.16, 1.22], [8.05, 5.59, 2.85], [9.51, 10.51, 9.97], [3.17, 4.87, 1.56], [10.26, 8.17, 9.48], [9.48, 8.81, 5.27], [7.19, 9.66, 11.16], [5.81, 6.09, 1.22], [4.39, 2.81, 2.87], [1.91, 6.14, 9.57], [7.39, 1.16, 9.46], [7.87, 1.73, 1.11], [2.44, 10.61, 9.25], [6.69, 0.42, 4.35], [9.67, 2.86, 9.61], [0.18, 7.45, 3.56], [1.79, 7.4, 1.35], [1.2, 6.05, 6.55], [0.64, 10.06, 0.3], [11.13, 3.56, 7.09], [4.72, 0.46, 0.3], [2.01, 9.52, 5.74], [10.6, 5.53, 8.8], [1.26, 1.99, 3.25], [5.65, 9.62, 5.56], [2.12, 4.02, 4.79], [5.98, 3.47, 11.08], [10.74, 10.49, 2.78], [7.71, 9.97, 2.78], [8.8, 0.02, 5.8], [3.65, 7.37, 6.79], [1.33, 1.46, 5.77], [5.71, 6.08, 8.59], [4.07, 2.24, 5.95], [7.13, 7.76, 4.39], [10.67, 4.55, 3.97], [1.88, 1.5, 0.41], [10.54, 1.5, 1.06], [4.68, 8.75, 8.5], [2.05, 10.11, 2.5], [10.9, 10.24, 7.51], [1.64, 3.3, 9.56], [3.72, 7.93, 10.65], [1.45, 8.48, 8.48], [8.77, 6.02, 6.77], [3.96, 0.33, 4.01], [7.23, 2.97, 3.69], [5.17, 5.16, 5.63], [6.5, 1.43, 6.74], [3.26, 4.69, 7.65], [0.25, 0.92, 9.32], [4.33, 2.11, 9.02], [7.55, 9.2, 8.01], [8.37, 4.55, 0.24], [7.8, 7.01, 10.54], [9.91, 1.97, 4.4], [8.56, 2.96, 6.69], [4.0, 11.1, 7.3], [4.33, 5.46, 10.52], [11.2, 4.21, 0.75], [7.46, 4.23, 8.98], [3.3, 6.53, 3.94]]}}, "density": {"method": "The volume that VASP's r²SCAN+rVV10 gave after the learned potential's quench.", "known_error": "It was 4% from the measured density (root mean square) in 45 oxide glasses and dense films.", "g_per_cm3": 7.87}, "thermal_conductivity": {"method": "Calculated by the harmonic theory of Allen and Feldman, in r²SCAN+rVV10 without spin, by our plane-wave PAW DFT code. That relaxed the cell's atoms again at its volume, to 0.003 eV/Å, and found its force constants by perturbation theory, at 500 eV and Γ. They were interpolated to 4×4×4 wavevectors, with the long-ranged forces of the Born charges. A mode's diffusivity sums its couplings to the others by the heat flux, and we gave that sum's delta function a Gaussian's standard deviation of 0.95 meV, which is four spacings of the lower half of the modes. The modes have Bose–Einstein statistics, and the structure is frozen at every temperature. Anharmonicity, the long free paths of sound waves, any electrons' heat and a film's interfaces are left out.", "known_error": "It usually reads low, and it failed its check on films. For about 55 bulk oxide glasses at room temperature, it gave a median 0.8 of the measured value, and 0.65 to 1.1 for eight in ten. About a quarter of those were measured as diffusivities, which we multiplied by our own heat capacities. For 19 oxide and nitride films the median was 0.8 too, but that range was 0.5 to 1.6, and it predicted the changes between one laboratory's films no better than assuming none. In–Zn and In–Ga–Zn oxides read 0.45 to 0.75, and no oxide of Hf or Zr could be checked. Other temperatures are nearly unchecked, and the cold values can be much lower still, as Si₃N₄'s was at 100 K.", "at_300_k_w_per_m_k": 0.784, "along_x_y_and_z_at_300_k_w_per_m_k": [0.803, 0.791, 0.758], "by_temperature_w_per_m_k": {"100 K": 0.425, "150 K": 0.567, "200 K": 0.667, "250 K": 0.737, "300 K": 0.784, "400 K": 0.842, "500 K": 0.873, "600 K": 0.891}}, "dielectric_response": {"method": "Perturbation theory in r²SCAN+rVV10 by our DFT code, on a shifted 2×2×2 mesh, with the ions' part from the harmonic modes at Γ. One soft mode can dominate that part in a cell.", "known_error": "These weren't themselves checked against measurements. In 356 oxide cells both constants were a median 2% above those of a method in VASP, whose static constant erred by about 25% against measured oxides. That one was 1.6 to 1.8 times too high for five of nine films with much La or Zr, and only 0.4 to 0.6 of the four highest measured constants, those of Nb₂O₅, SrTa₂O₆, LaLuO₃ and a bismuth borate.", "electronic_dielectric_constant": 4.33, "static_dielectric_constant": 23.7, "mean_born_charges_e": {"Hf": 4.76, "La": 4.22, "O": -2.57}}, "run_times": ["r²SCAN+rVV10 relaxation, perturbation theory with a field and Allen–Feldman sums in our DFT code (99 atoms): 810 s on 16 vCPUs (AMD EPYC)."]}